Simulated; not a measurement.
{"formula": "BaPd2Zn2", "space_group": "I4/mmm", "property": "Bader charges", "method": {"name": "r²SCAN, with Bader's analysis of the density", "program": "our DFT code", "known_error": "In our tests on over 100 crystals, our DFT code's and VASP's mean charges of an element differed by 0.01 e in the median, and by about 0.3 e at most, in perchlorates, where our DFT code's match a calculation with all the electrons."}, "notes": ["A Bader charge is not an oxidation state: in a salt it's usually smaller, and in an alloy it also counts how the atoms share the space.", "Our own script averages the atoms' charges, and gives any maximum of the density on a bond between two like atoms of a non-metal or metalloid to those atoms.", "Electrons between the atoms, as in an electride, count as an atom's unless the density has a maximum there."], "caution": "The crystal's structure or ground state is in some doubt; see the notes after the results.", "values": {"mean_charges_e": {"Ba": 1.28, "Pd": -0.66, "Zn": 0.02}, "mean_basin_volumes_Å3": {"Ba": 25.3, "Pd": 22.2, "Zn": 17.4}}, "structure": {"cell": {"a": 4.505, "c": 10.295}, "sites": [["Ba", "2a", 0, 0, 0], ["Pd", "4d", 0, 0.5, 0.25], ["Zn", "4e", 0, 0, 0.368]], "relaxed_in": "r²SCAN", "starting_structure": "a calculated one from the Alexandria database"}, "ground_state": {"method": "r²SCAN", "program": "our DFT code", "energy_above_hull_meV_per_atom": 49, "magnetic_order": "none"}, "notes_on_the_results": {"notes": ["The remaining notes are on the crystal's structure and ground state.", "Another structure of this formula, one from Alexandria in space group Fddd, lies 14 meV per atom below the crystal."]}, "run_times": {"this_property": ["Our DFT code, r²SCAN single point with Bader charges (5 atoms, 864 k-points): 13 s on 4 vCPUs (Intel Xeon)."]}}